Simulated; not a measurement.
{"material": "amorphous Si₁O₁.₂₂N₀.₅₂ on InAlAs₂", "family": "amorphous insulators on silicon, germanium and other cubic channels", "design": {"channel": "InAlAs2", "host": "Si", "guest": null, "share": 0.2, "nitrogen": 0.3}, "what": "one periodic stack of amorphous Si₁O₁.₂₂N₀.₅₂ and InAlAs₂(001), with two interfaces", "formula": "Al24In24As40N36O82Si62", "method": "A stack is periodic, with two abrupt interfaces on InAlAs₂(001), and has no native oxide, interlayer, hydrogen or fixed charge. Both of the channel's faces end in Al and In. The insulator has just enough extra anions to take the electrons of the faces' cut bonds. The channel is an unstrained, ordered cell of eight atoms, and not a random alloy. The insulator was melted and quenched between the faces by the learned potential PET-MAD, with every mass set to 25 u, under restraints that keep the channel whole, its back bonds free of anions, the anions apart and the film unpolarised. Then r²SCAN relaxed it for up to about eight steps at one k-point, with the channel's inner planes held, and lined up the two sides by the potentials at their atoms. The insulator's edges are medians over 6 cells of the glass alone, which PET-MAD quenched and r²SCAN relaxed. They are from PBE0 with 1/ε∞ of exact exchange, in one snapshot of PET-MAD's zero-point and 300 K vibrations. The channel's edges are HSE06's at r²SCAN's lattice, with the valence edge raised as spin–orbit coupling raises r²SCAN's. The code is our DFT code, but for the channel's lattice and spin–orbit shift and the glass's ε∞, which are VASP's.", "check_against_measurements": {"summary": "This method failed its check, against internal photoemission from one group on 12 channels and photoemission from seven groups on silicon. Between channels, a change in the insulator's conduction edge over the channel's valence edge was 0.68 eV off (root mean square), where 0.5 was allowed and predicting no change gives 0.70. A change of insulator was 0.69 eV off for electrons, against 0.64, and 0.87 for holes, against 0.92. Without silica, both were about twice as far off as predicting no change. Against internal photoemission, the conduction edges of insulators other than silica lay 0.5 eV too low on silicon, on average, and 0.5 eV too high on germanium. Barriers for holes were 0.7 eV too high on average, and Al₂O₃'s and HfO₂'s on silicon 0.9 to 2.3 eV too high. Nine of the alloy channels weren't compared, SiGe among them. The channel's gap, which the barrier for electrons subtracts, is unchecked, as are the density, the permittivity and the bonds.", "properties": {}}, "caveats": ["The potential feels no long-range field, and it sets where the ions near the interface end up, and so the interface's dipole. Melting eight pairs again in r²SCAN moved their mean barriers by up to 0.7 eV, and the standard errors leave that out.", "A stack has a gap if r²SCAN gives it over 0.3 eV at its one k-point. The others are averaged in, and the mean is unsound if they are the majority.", "By our own rule, a cell is partly crystallised if its cations' strongest Bragg peak is over half a perfect crystal's. Glassy ones have 0.15 to 0.4 of it, and some lie between.", "The hybrid's gaps of these glasses can miss those of real films by about 2 eV either way. Silica's is 9.9 eV against a measured 8.9 (Afanas'ev and Stesmans, 2000)."], "this_stack": {"electron_barrier_ev": 2.682, "hole_barrier_ev": 2.534, "r2scan_gap_at_one_k_point_ev": 1.633}, "mean_of_all_stacks": {"electron_barrier_ev": 2.611, "hole_barrier_ev": 2.604, "percent_with_a_gap": 90.0}, "partly_crystallised": false, "strongest_bragg_peak_of_the_cations": 0.133, "mean_atom_of_the_channel_faces": {"bonds_to_insulator_anions": 2.062, "bonds_to_insulator_cations": 0.188, "bonds_along_the_face": 0.0, "share_with_under_four_bonds": 0.062}, "largest_force_left_ev_angstrom": 0.311, "quench_ps": 13.8, "structure_from_learned_potential": {"lattice_angstrom": [[11.771, 0.0, 0.0], [0.0, 11.771, 0.0], [0.0, 0.0, 33.53]], "sites_fractional": [["Al", 0.9743, 0.9976, 0.4547], ["In", 0.2811, 0.2648, 0.4315], ["Al", 0.0424, 0.5593, 0.4459], ["In", 0.2533, 0.7452, 0.4187], ["Al", 0.5084, 0.0269, 0.4329], ["In", 0.7421, 0.2634, 0.4345], ["Al", 0.5016, 0.4923, 0.4511], ["In", 0.7596, 0.7639, 0.4423], ["As", 0.1164, 0.3887, 0.4013], ["As", 0.3892, 0.1287, 0.385], ["As", 0.0993, 0.8911, 0.3986], ["As", 0.4068, 0.6195, 0.3891], ["As", 0.6165, 0.394, 0.3912], ["As", 0.8903, 0.127, 0.4018], ["As", 0.6189, 0.8799, 0.3965], ["As", 0.8981, 0.6383, 0.3982], ["Al", 0.0059, 0.2554, 0.3544], ["In", 0.2434, 0.9982, 0.3507], ["Al", 0.0024, 0.7598, 0.3514], ["In", 0.2538, 0.5029, 0.3509], ["Al", 0.51, 0.2608, 0.3489], ["In", 0.7551, 0.0053, 0.3524], ["Al", 0.5062, 0.7551, 0.3495], ["In", 0.7609, 0.5097, 0.3515], ["As", 0.1142, 0.125, 0.3072], ["As", 0.3858, 0.375, 0.3072], ["As", 0.1142, 0.625, 0.3072], ["As", 0.3858, 0.875, 0.3072], ["As", 0.6142, 0.125, 0.3072], ["As", 0.8858, 0.375, 0.3072], ["As", 0.6142, 0.625, 0.3072], ["As", 0.8858, 0.875, 0.3072], ["Al", 0.0, 0.0, 0.2633], ["In", 0.25, 0.25, 0.2633], ["Al", 0.0, 0.5, 0.2633], ["In", 0.25, 0.75, 0.2633], ["Al", 0.5, 0.0, 0.2633], ["In", 0.75, 0.25, 0.2633], ["Al", 0.5, 0.5, 0.2633], ["In", 0.75, 0.75, 0.2633], ["As", 0.1142, 0.375, 0.2194], ["As", 0.3858, 0.125, 0.2194], ["As", 0.1142, 0.875, 0.2194], ["As", 0.3858, 0.625, 0.2194], ["As", 0.6142, 0.375, 0.2194], ["As", 0.8858, 0.125, 0.2194], ["As", 0.6142, 0.875, 0.2194], ["As", 0.8858, 0.625, 0.2194], ["Al", 0.0, 0.25, 0.1755], ["In", 0.25, 0.0, 0.1755], ["Al", 0.0, 0.75, 0.1755], ["In", 0.25, 0.5, 0.1755], ["Al", 0.5, 0.25, 0.1755], ["In", 0.75, 0.0, 0.1755], ["Al", 0.5, 0.75, 0.1755], ["In", 0.75, 0.5, 0.1755], ["As", 0.1142, 0.125, 0.1316], ["As", 0.3858, 0.375, 0.1316], ["As", 0.1142, 0.625, 0.1316], ["As", 0.3858, 0.875, 0.1316], ["As", 0.6142, 0.125, 0.1316], ["As", 0.8858, 0.375, 0.1316], ["As", 0.6142, 0.625, 0.1316], ["As", 0.8858, 0.875, 0.1316], ["Al", 0.0011, 0.9964, 0.0901], ["In", 0.2477, 0.2515, 0.0868], ["Al", 0.9914, 0.5052, 0.0892], ["In", 0.2563, 0.7434, 0.0884], ["Al", 0.5096, 0.9908, 0.0867], ["In", 0.7529, 0.2446, 0.0847], ["Al", 0.4971, 0.5029, 0.0881], ["In", 0.7487, 0.7488, 0.0858], ["As", 0.114, 0.3924, 0.0486], ["As", 0.3794, 0.1045, 0.046], ["As", 0.101, 0.8576, 0.0499], ["As", 0.3951, 0.6311, 0.0416], ["As", 0.5984, 0.3688, 0.0463], ["As", 0.8944, 0.1095, 0.0437], ["As", 0.6256, 0.8764, 0.0384], ["As", 0.8604, 0.6, 0.0431], ["Al", 0.0124, 0.2506, 0.0076], ["In", 0.2528, 0.9623, 0.0065], ["Al", 0.9812, 0.7285, 0.0062], ["In", 0.2318, 0.532, 0.0005], ["Al", 0.4562, 0.261, 0.0059], ["In", 0.7794, 0.9803, 0.9901], ["Al", 0.5313, 0.7358, 0.9918], ["In", 0.7074, 0.4853, 0.9916], ["O", 0.0755, 0.8949, 0.7058], ["O", 0.3962, 0.1606, 0.7769], ["Si", 0.0054, 0.5671, 0.9309], ["N", 0.0214, 0.3332, 0.716], ["N", 0.0729, 0.6352, 0.9735], ["Si", 0.7048, 0.436, 0.4991], ["O", 0.9765, 0.5592, 0.4925], ["O", 0.8351, 0.9727, 0.539], ["N", 0.4413, 0.4448, 0.7314], ["Si", 0.0561, 0.5363, 0.844], ["O", 0.3233, 0.4425, 0.8816], ["N", 0.4369, 0.9877, 0.4793], ["O", 0.4183, 0.8179, 0.7092], ["Si", 0.8648, 0.7476, 0.7796], ["Si", 0.9761, 0.7289, 0.5866], ["O", 0.4784, 0.9544, 0.7678], ["Si", 0.4212, 0.0412, 0.7998], ["Si", 0.3885, 0.7165, 0.5565], ["O", 0.52, 0.4604, 0.9282], ["O", 0.2914, 0.6381, 0.5348], ["Si", 0.1115, 0.0366, 0.6128], ["O", 0.2688, 0.7794, 0.8163], ["O", 0.639, 0.3877, 0.7634], ["O", 0.8518, 0.1953, 0.5585], ["Si", 0.4433, 0.7942, 0.9086], ["Si", 0.944, 0.8066, 0.9254], ["Si", 0.3075, 0.7349, 0.7019], ["Si", 0.105, 0.4352, 0.6929], ["Si", 0.3858, 0.4524, 0.779], ["Si", 0.2726, 0.1854, 0.5754], ["O", 0.2792, 0.3661, 0.7787], ["Si", 0.5844, 0.1711, 0.8608], ["O", 0.541, 0.8665, 0.8847], ["Si", 0.2359, 0.6698, 0.7897], ["O", 0.1879, 0.184, 0.7579], ["N", 0.9814, 0.7191, 0.7514], ["N", 0.9025, 0.4584, 0.9242], ["Si", 0.019, 0.4788, 0.6035], ["Si", 0.8932, 0.8162, 0.6597], ["N", 0.8027, 0.4283, 0.5391], ["Si", 0.4899, 0.1674, 0.686], ["O", 0.1889, 0.4188, 0.9477], ["O", 0.13, 0.2094, 0.9793], ["O", 0.7978, 0.3056, 0.6924], ["O", 0.4453, 0.3447, 0.4547], ["Si", 0.2196, 0.7937, 0.6176], ["N", 0.908, 0.5385, 0.8457], ["N", 0.2769, 0.6221, 0.9408], ["O", 0.7066, 0.4567, 0.828], ["O", 0.9456, 0.3652, 0.5964], ["Si", 0.9655, 0.9266, 0.8524], ["O", 0.2392, 0.4114, 0.6943], ["O", 0.6984, 0.5733, 0.894], ["Si", 0.8348, 0.5589, 0.8919], ["Si", 0.5306, 0.2512, 0.4766], ["N", 0.6512, 0.3079, 0.4915], ["O", 0.9974, 0.103, 0.7255], ["N", 0.859, 0.933, 0.6886], ["O", 0.0017, 0.2341, 0.7869], ["N", 0.8919, 0.9229, 0.8994], ["Si", 0.8282, 0.3266, 0.5757], ["O", 0.2955, 0.8099, 0.4716], ["N", 0.1111, 0.9197, 0.8555], ["O", 0.8, 0.6276, 0.7875], ["O", 0.8922, 0.8814, 0.4728], ["Si", 0.0584, 0.2148, 0.7443], ["O", 0.1099, 0.7327, 0.5976], ["Si", 0.7962, 0.0449, 0.9144], ["O", 0.6246, 0.4196, 0.684], ["Si", 0.4119, 0.85, 0.4903], ["Si", 0.5819, 0.5853, 0.9219], ["N", 0.9051, 0.6684, 0.9155], ["O", 0.4889, 0.665, 0.8992], ["O", 0.463, 0.036, 0.6937], ["O", 0.3155, 0.0757, 0.5493], ["O", 0.9138, 0.8286, 0.9738], ["O", 0.2317, 0.7812, 0.6652], ["O", 0.2665, 0.2386, 0.9177], ["O", 0.8718, 0.5177, 0.7085], ["N", 0.5681, 0.2317, 0.647], ["O", 0.2191, 0.442, 0.5037], ["O", 0.8215, 0.4262, 0.4663], ["O", 0.0914, 0.4117, 0.8264], ["N", 0.2218, 0.866, 0.9582], ["O", 0.7863, 0.0129, 0.762], ["Si", 0.0943, 0.8096, 0.7434], ["Si", 0.7585, 0.9194, 0.7271], ["O", 0.903, 0.8285, 0.612], ["N", 0.9403, 0.6963, 0.6715], ["Si", 0.88, 0.3863, 0.7227], ["O", 0.5453, 0.2337, 0.7235], ["O", 0.5205, 0.6693, 0.5504], ["N", 0.2949, 0.2334, 0.8423], ["O", 0.337, 0.7382, 0.6009], ["N", 0.7089, 0.3518, 0.9408], ["Si", 0.6004, 0.6847, 0.5091], ["O", 0.3696, 0.2183, 0.6692], ["O", 0.7693, 0.7998, 0.7495], ["Si", 0.8432, 0.8439, 0.5184], ["O", 0.9425, 0.773, 0.5422], ["O", 0.4162, 0.4267, 0.6478], ["Si", 0.4959, 0.9268, 0.7208], ["Si", 0.4328, 0.2941, 0.6346], ["O", 0.1924, 0.9269, 0.6094], ["Si", 0.0271, 0.2936, 0.8289], ["O", 0.5181, 0.7631, 0.4797], ["Si", 0.9924, 0.9998, 0.6949], ["O", 0.6305, 0.9165, 0.7102], ["Si", 0.3957, 0.3388, 0.8593], ["N", 0.0762, 0.1942, 0.8641], ["N", 0.6688, 0.0701, 0.8882], ["Si", 0.1953, 0.9021, 0.9031], ["O", 0.0844, 0.5537, 0.7159], ["O", 0.3254, 0.3189, 0.9925], ["O", 0.7388, 0.3341, 0.6132], ["O", 0.3192, 0.8347, 0.891], ["O", 0.899, 0.2927, 0.8481], ["Si", 0.1328, 0.3816, 0.5342], ["N", 0.2412, 0.1316, 0.4756], ["O", 0.2272, 0.041, 0.9014], ["O", 0.3943, 0.8435, 0.5384], ["Si", 0.1986, 0.8991, 0.8163], ["Si", 0.2836, 0.232, 0.7893], ["N", 0.4696, 0.3986, 0.8176], ["N", 0.8685, 0.1766, 0.9146], ["O", 0.1991, 0.1423, 0.613], ["O", 0.6853, 0.9276, 0.8257], ["Si", 0.9645, 0.6223, 0.7121], ["O", 0.0116, 0.3534, 0.5115], ["O", 0.461, 0.8163, 0.9561], ["O", 0.2961, 0.9961, 0.8132], ["Si", 0.2281, 0.2877, 0.96], ["O", 0.1123, 0.9018, 0.7787], ["N", 0.6195, 0.5491, 0.4875], ["Si", 0.6897, 0.3189, 0.6583], ["O", 0.4473, 0.1967, 0.5094], ["O", 0.3862, 0.5559, 0.4725], ["N", 0.1059, 0.5467, 0.8921], ["O", 0.5242, 0.2415, 0.9622], ["N", 0.2168, 0.7294, 0.7423], ["N", 0.1717, 0.2448, 0.5438], ["O", 0.0352, 0.0433, 0.6523], ["Si", 0.8471, 0.3209, 0.9375], ["Si", 0.3609, 0.475, 0.6895], ["Si", 0.8067, 0.972, 0.8084], ["O", 0.9031, 0.3087, 0.9813], ["Si", 0.2368, 0.5107, 0.9115], ["O", 0.9477, 0.5938, 0.5927], ["Si", 0.929, 0.169, 0.8686], ["O", 0.3518, 0.611, 0.6884], ["Si", 0.5706, 0.33, 0.9291], ["Si", 0.2128, 0.1665, 0.8799], ["O", 0.0197, 0.0477, 0.5772], ["Si", 0.9216, 0.08, 0.545], ["N", 0.7286, 0.7603, 0.5075], ["Si", 0.1332, 0.1543, 0.5059], ["N", 0.8938, 0.0544, 0.8386], ["Si", 0.5984, 0.966, 0.8604], ["O", 0.3726, 0.269, 0.5915], ["O", 0.8622, 0.4094, 0.7717], ["Si", 0.8211, 0.5022, 0.8059], ["O", 0.1235, 0.4654, 0.5719], ["O", 0.5811, 0.1511, 0.4467], ["N", 0.5053, 0.0619, 0.8402], ["N", 0.5109, 0.2764, 0.8851], ["Si", 0.6136, 0.3691, 0.8104], ["N", 0.6201, 0.6291, 0.9685], ["O", 0.3383, 0.579, 0.7879], ["N", 0.8928, 0.8515, 0.8145], ["O", 0.1233, 0.6183, 0.8124], ["Si", 0.177, 0.7265, 0.9481], ["Si", 0.5635, 0.3723, 0.7244], ["O", 0.1738, 0.6174, 0.4604], ["Si", 0.9101, 0.4456, 0.5039], ["O", 0.6485, 0.2414, 0.8251], ["Si", 0.2686, 0.5696, 0.4936], ["Si", 0.3616, 0.0898, 0.5028], ["N", 0.0882, 0.796, 0.9148], ["N", 0.007, 0.0902, 0.5008], ["O", 0.0693, 0.4649, 0.6474]]}, "structure_after_r2scan": {"lattice_angstrom": [[11.771, 0.0, 0.0], [0.0, 11.771, 0.0], [0.0, 0.0, 33.53]], "sites_fractional": [["Al", 0.9776, 0.997, 0.4544], ["In", 0.2814, 0.2673, 0.4317], ["Al", 0.0448, 0.5598, 0.4452], ["In", 0.2547, 0.7469, 0.4192], ["Al", 0.5096, 0.0294, 0.4324], ["In", 0.7433, 0.2631, 0.4343], ["Al", 0.5037, 0.4931, 0.4503], ["In", 0.7609, 0.7651, 0.4417], ["As", 0.1158, 0.3888, 0.4013], ["As", 0.3886, 0.1307, 0.3848], ["As", 0.0999, 0.89, 0.3986], ["As", 0.4082, 0.6212, 0.3894], ["As", 0.6177, 0.3941, 0.391], ["As", 0.8919, 0.128, 0.4019], ["As", 0.6188, 0.8799, 0.3962], ["As", 0.8985, 0.6392, 0.3982], ["Al", 0.0058, 0.2554, 0.3542], ["In", 0.2438, 0.9981, 0.3509], ["Al", 0.0026, 0.7597, 0.3513], ["In", 0.2547, 0.5034, 0.3512], ["Al", 0.5104, 0.2611, 0.3486], ["In", 0.7561, 0.0061, 0.3525], ["Al", 0.5065, 0.7556, 0.349], ["In", 0.7621, 0.5109, 0.3515], ["As", 0.1142, 0.125, 0.3072], ["As", 0.3858, 0.375, 0.3072], ["As", 0.1142, 0.625, 0.3072], ["As", 0.3858, 0.875, 0.3072], ["As", 0.6142, 0.125, 0.3072], ["As", 0.8858, 0.375, 0.3072], ["As", 0.6142, 0.625, 0.3072], ["As", 0.8858, 0.875, 0.3072], ["Al", 0.0, 0.0, 0.2633], ["In", 0.25, 0.25, 0.2633], ["Al", 0.0, 0.5, 0.2633], ["In", 0.25, 0.75, 0.2633], ["Al", 0.5, 0.0, 0.2633], ["In", 0.75, 0.25, 0.2633], ["Al", 0.5, 0.5, 0.2633], ["In", 0.75, 0.75, 0.2633], ["As", 0.1142, 0.375, 0.2194], ["As", 0.3858, 0.125, 0.2194], ["As", 0.1142, 0.875, 0.2194], ["As", 0.3858, 0.625, 0.2194], ["As", 0.6142, 0.375, 0.2194], ["As", 0.8858, 0.125, 0.2194], ["As", 0.6142, 0.875, 0.2194], ["As", 0.8858, 0.625, 0.2194], ["Al", 0.0, 0.25, 0.1755], ["In", 0.25, 0.0, 0.1755], ["Al", 0.0, 0.75, 0.1755], ["In", 0.25, 0.5, 0.1755], ["Al", 0.5, 0.25, 0.1755], ["In", 0.75, 0.0, 0.1755], ["Al", 0.5, 0.75, 0.1755], ["In", 0.75, 0.5, 0.1755], ["As", 0.1142, 0.125, 0.1316], ["As", 0.3858, 0.375, 0.1316], ["As", 0.1142, 0.625, 0.1316], ["As", 0.3858, 0.875, 0.1316], ["As", 0.6142, 0.125, 0.1316], ["As", 0.8858, 0.375, 0.1316], ["As", 0.6142, 0.625, 0.1316], ["As", 0.8858, 0.875, 0.1316], ["Al", 0.9963, 0.0004, 0.0908], ["In", 0.2505, 0.2485, 0.0878], ["Al", 0.9936, 0.5031, 0.0886], ["In", 0.2572, 0.7441, 0.0887], ["Al", 0.5075, 0.9918, 0.0862], ["In", 0.7516, 0.2468, 0.0856], ["Al", 0.4998, 0.5019, 0.0884], ["In", 0.7499, 0.7482, 0.086], ["As", 0.1178, 0.388, 0.0479], ["As", 0.3767, 0.1045, 0.0427], ["As", 0.0934, 0.856, 0.0525], ["As", 0.4014, 0.6341, 0.0424], ["As", 0.5982, 0.368, 0.0452], ["As", 0.8928, 0.1151, 0.0429], ["As", 0.6267, 0.877, 0.0379], ["As", 0.86, 0.5971, 0.0426], ["Al", 0.016, 0.2496, 0.0062], ["In", 0.2223, 0.9771, 0.0067], ["Al", 0.9834, 0.7247, 0.0065], ["In", 0.26, 0.5065, 0.003], ["Al", 0.4563, 0.2626, 0.0042], ["In", 0.7769, 0.9845, 0.9911], ["Al", 0.5328, 0.7347, 0.992], ["In", 0.7095, 0.4867, 0.9909], ["O", 0.0752, 0.8922, 0.703], ["O", 0.3988, 0.1557, 0.7755], ["Si", 0.009, 0.5697, 0.9289], ["N", 0.0242, 0.3301, 0.7142], ["N", 0.0689, 0.6313, 0.9714], ["Si", 0.7062, 0.4376, 0.4985], ["O", 0.9778, 0.5589, 0.4915], ["O", 0.8366, 0.9736, 0.5387], ["N", 0.4448, 0.4427, 0.7298], ["Si", 0.0608, 0.5383, 0.8426], ["O", 0.3238, 0.4354, 0.8806], ["N", 0.4383, 0.9894, 0.4785], ["O", 0.4185, 0.8177, 0.707], ["Si", 0.8651, 0.7438, 0.7783], ["Si", 0.978, 0.7292, 0.5856], ["O", 0.4776, 0.9488, 0.7673], ["Si", 0.4228, 0.0377, 0.7992], ["Si", 0.3904, 0.7182, 0.5557], ["O", 0.5269, 0.4636, 0.9242], ["O", 0.2932, 0.64, 0.5339], ["Si", 0.1119, 0.0375, 0.6125], ["O", 0.275, 0.7765, 0.8133], ["O", 0.6432, 0.3901, 0.7626], ["O", 0.8542, 0.1962, 0.5576], ["Si", 0.4477, 0.7954, 0.9098], ["Si", 0.9501, 0.8152, 0.9284], ["Si", 0.3092, 0.7329, 0.7], ["Si", 0.1073, 0.4339, 0.6918], ["Si", 0.3893, 0.4497, 0.7773], ["Si", 0.2736, 0.1852, 0.5751], ["O", 0.2828, 0.3631, 0.7771], ["Si", 0.5876, 0.1704, 0.8594], ["O", 0.5426, 0.8704, 0.8863], ["Si", 0.2391, 0.6666, 0.7869], ["O", 0.1925, 0.1803, 0.7557], ["N", 0.9814, 0.7175, 0.7497], ["N", 0.9032, 0.4679, 0.922], ["Si", 0.0208, 0.48, 0.6028], ["Si", 0.8955, 0.8138, 0.6595], ["N", 0.8055, 0.428, 0.5382], ["Si", 0.4931, 0.167, 0.686], ["O", 0.1752, 0.4031, 0.9424], ["O", 0.136, 0.198, 0.9794], ["O", 0.7995, 0.3009, 0.6919], ["O", 0.4456, 0.346, 0.4536], ["Si", 0.2204, 0.7939, 0.6164], ["N", 0.913, 0.5422, 0.8436], ["N", 0.2839, 0.6002, 0.9434], ["O", 0.7115, 0.4537, 0.8279], ["O", 0.9483, 0.3658, 0.5954], ["Si", 0.9626, 0.9209, 0.8516], ["O", 0.2416, 0.4112, 0.6932], ["O", 0.7048, 0.5869, 0.8924], ["Si", 0.8408, 0.5703, 0.8895], ["Si", 0.5305, 0.2531, 0.4761], ["N", 0.6503, 0.3109, 0.4908], ["O", 0.9991, 0.1002, 0.7255], ["N", 0.8593, 0.9309, 0.6881], ["O", 0.0094, 0.236, 0.7857], ["N", 0.9004, 0.9265, 0.9002], ["Si", 0.8306, 0.3271, 0.5751], ["O", 0.2957, 0.8136, 0.4717], ["N", 0.1099, 0.8959, 0.8526], ["O", 0.8007, 0.623, 0.7851], ["O", 0.8933, 0.8823, 0.4722], ["Si", 0.0627, 0.2129, 0.7428], ["O", 0.1125, 0.7325, 0.5955], ["Si", 0.7978, 0.0494, 0.916], ["O", 0.6291, 0.4187, 0.6829], ["Si", 0.4136, 0.8521, 0.4899], ["Si", 0.5872, 0.5893, 0.9205], ["N", 0.9214, 0.6808, 0.9108], ["O", 0.491, 0.6679, 0.8986], ["O", 0.466, 0.036, 0.6939], ["O", 0.3131, 0.0754, 0.5481], ["O", 0.9162, 0.8295, 0.9755], ["O", 0.231, 0.7773, 0.6637], ["O", 0.2724, 0.2256, 0.9171], ["O", 0.8727, 0.5126, 0.707], ["N", 0.5705, 0.2303, 0.6468], ["O", 0.2213, 0.4422, 0.5029], ["O", 0.8226, 0.4257, 0.4655], ["O", 0.0962, 0.4117, 0.8269], ["N", 0.1908, 0.8386, 0.9658], ["O", 0.7838, 0.0108, 0.7615], ["Si", 0.0943, 0.8064, 0.7407], ["Si", 0.7584, 0.9168, 0.7264], ["O", 0.9079, 0.829, 0.6119], ["N", 0.9384, 0.6909, 0.67], ["Si", 0.8825, 0.3821, 0.7218], ["O", 0.5502, 0.2335, 0.7233], ["O", 0.5216, 0.6702, 0.5495], ["N", 0.2985, 0.2307, 0.8406], ["O", 0.339, 0.7403, 0.6], ["N", 0.7132, 0.3537, 0.9396], ["Si", 0.6016, 0.686, 0.5083], ["O", 0.3724, 0.2174, 0.6693], ["O", 0.7693, 0.7975, 0.7487], ["Si", 0.8441, 0.8452, 0.5179], ["O", 0.9429, 0.7732, 0.5414], ["O", 0.4188, 0.4249, 0.6465], ["Si", 0.4965, 0.9247, 0.7201], ["Si", 0.4357, 0.2917, 0.6342], ["O", 0.1921, 0.9272, 0.6092], ["Si", 0.0319, 0.2933, 0.828], ["O", 0.5187, 0.7643, 0.479], ["Si", 0.9923, 0.9992, 0.694], ["O", 0.6308, 0.9124, 0.7093], ["Si", 0.3996, 0.3363, 0.8576], ["N", 0.0795, 0.1915, 0.8624], ["N", 0.6733, 0.0716, 0.887], ["Si", 0.199, 0.9005, 0.8933], ["O", 0.0843, 0.5512, 0.7152], ["O", 0.3264, 0.3266, 0.9881], ["O", 0.7413, 0.3332, 0.6126], ["O", 0.3203, 0.8321, 0.8931], ["O", 0.9031, 0.2914, 0.8464], ["Si", 0.1348, 0.3827, 0.5337], ["N", 0.2404, 0.1329, 0.4747], ["O", 0.2266, 0.0348, 0.8969], ["O", 0.3971, 0.8453, 0.5379], ["Si", 0.2007, 0.8927, 0.8122], ["Si", 0.2872, 0.229, 0.7875], ["N", 0.4728, 0.397, 0.8161], ["N", 0.8712, 0.1796, 0.9128], ["O", 0.2003, 0.1426, 0.6128], ["O", 0.687, 0.9239, 0.8262], ["Si", 0.9637, 0.6184, 0.7108], ["O", 0.0149, 0.3533, 0.5101], ["O", 0.456, 0.8149, 0.9573], ["O", 0.2956, 0.9928, 0.8128], ["Si", 0.2265, 0.2811, 0.9575], ["O", 0.1145, 0.9009, 0.7753], ["N", 0.622, 0.5513, 0.4863], ["Si", 0.6923, 0.3166, 0.6576], ["O", 0.4465, 0.1976, 0.5084], ["O", 0.3886, 0.5562, 0.4721], ["N", 0.1129, 0.5549, 0.8906], ["O", 0.5251, 0.2474, 0.9605], ["N", 0.2176, 0.7269, 0.7399], ["N", 0.1737, 0.2463, 0.5435], ["O", 0.0339, 0.0454, 0.6516], ["Si", 0.8515, 0.3263, 0.9353], ["Si", 0.364, 0.4733, 0.6883], ["Si", 0.8067, 0.9693, 0.8075], ["O", 0.9152, 0.3131, 0.9775], ["Si", 0.2354, 0.4983, 0.9108], ["O", 0.949, 0.5943, 0.5916], ["Si", 0.931, 0.1673, 0.867], ["O", 0.3557, 0.6095, 0.6867], ["Si", 0.5753, 0.3327, 0.9272], ["Si", 0.2161, 0.1649, 0.8775], ["O", 0.0226, 0.0489, 0.5762], ["Si", 0.9236, 0.0807, 0.5443], ["N", 0.7291, 0.7629, 0.5065], ["Si", 0.1338, 0.1552, 0.5058], ["N", 0.898, 0.0504, 0.837], ["Si", 0.6013, 0.9666, 0.8607], ["O", 0.3758, 0.2661, 0.5912], ["O", 0.8661, 0.4063, 0.7708], ["Si", 0.8245, 0.4996, 0.8048], ["O", 0.1247, 0.4677, 0.5709], ["O", 0.582, 0.1536, 0.4459], ["N", 0.5078, 0.06, 0.8393], ["N", 0.5146, 0.2759, 0.8835], ["Si", 0.6173, 0.3684, 0.8094], ["N", 0.6223, 0.6312, 0.9674], ["O", 0.3413, 0.5764, 0.7854], ["N", 0.8919, 0.848, 0.8136], ["O", 0.1269, 0.6174, 0.8099], ["Si", 0.1862, 0.7007, 0.9522], ["Si", 0.5683, 0.3724, 0.7235], ["O", 0.1766, 0.6177, 0.4598], ["Si", 0.9123, 0.4447, 0.503], ["O", 0.65, 0.2391, 0.823], ["Si", 0.2709, 0.5697, 0.4931], ["Si", 0.361, 0.0907, 0.5019], ["N", 0.114, 0.8271, 0.9276], ["N", 0.0078, 0.0908, 0.5], ["O", 0.0724, 0.4655, 0.6464]]}, "definitions": "The barrier for holes is the channel's valence edge less the insulator's, and that for electrons is the insulator's conduction edge less the channel's. By our own rule, the glass's valence edge passes over one filled level for every 20 anions, which in oxides usually puts it 0.2 to 0.7 eV under the highest, and with nitrogen can put it further. Its conduction edge passes over up to as many empty levels that are spread over fewer than ten atoms.", "run_times": ["r²SCAN and HSE06 on the channel's crystal in our DFT code (8 atoms): 322 s on 16 vCPUs (Intel Xeon).", "melt, quench and vibrations of the glass with PET-MAD, 6 runs (118 atoms): 2,823 to 2,901 s each on 4 vCPUs (AMD EPYC).", "r²SCAN relaxation of the glass in our DFT code, 6 runs (118 atoms): 81 to 374 s each on 16 vCPUs (AMD EPYC, Intel Xeon).", "levels of the glass in our DFT code, once with HSE06 and twice with dielectric-dependent PBE0, 6 runs (118 atoms): 159 to 203 s each on 16 vCPUs (AMD EPYC).", "melt and quench of the insulator on the channel with PET-MAD, 10 runs (268 atoms): 621 to 1,804 s each on 16 vCPUs (AMD EPYC, Intel Xeon).", "r²SCAN relaxation of the stack in our DFT code, 10 runs (268 atoms): 190 to 486 s each on 16 vCPUs (AMD EPYC, Intel Xeon)."]}